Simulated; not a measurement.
{"formula": "CrFeB3", "space_group": "Cmcm", "property": "magnetic moments under pressure", "method": {"name": "r²SCAN, from cells of slightly less and more volume with the shape and atoms relaxed, at 0 K", "program": "dft", "known_error": "In our tests of r²SCAN on three strongly magnetic metals, the net moment's fall with pressure was within 12% of the measured one in two of them, but three times too small in YFe₂, and in 29 crystals whose d ln m/d ln V was 1 or more, another meta-GGA found no magnetic order in half, and typically differed by a factor of two in the rest."}, "notes": ["The remaining notes are on the crystal's structure and ground state.", "r²SCAN puts the magnetic metals Cr, Fe and Co too low in energy beside many of their compounds, so one that has been made can seem unstable, most of all where that element is among its competing phases.", "r²SCAN can give a metal moments that are too large, or that the real one lacks, and can choose the wrong order."], "structure": {"cell": {"a": 3.018, "b": 17.555, "c": 2.958}, "sites": [["Cr", "4c", 0, 0.0718, 0.25], ["Fe", "4c", 0, 0.7966, 0.25], ["B", "4c", 0, 0.3786, 0.25], ["B", "4c", 0, 0.4753, 0.25], ["B", "4c", 0, 0.6765, 0.25]], "relaxed_in": "r²SCAN", "starting_structure": "a calculated one from the Open Quantum Materials Database"}, "values": {"log_moment_slope_with_log_volume": 2.1, "hydrostatic_bulk_modulus_GPa": 240}, "ground_state": {"method": "r²SCAN", "program": "dft", "energy_above_hull_meV_per_atom": 9, "magnetic_order": "antiferromagnetic"}, "notes_on_the_results": {"notes": ["With 2% less and more volume (steps of 0.02 in ln V), and the shape and atoms relaxed, in the same magnetic order, the pressure changes by +5.03 and −4.58 GPa, which is a bulk modulus of 240 GPa. Each 1% of volume changes a by 0.45%, b by 0.30% and c by 0.26%.", "The integral of the spin density's size, which is 0.77 μB per atom, changes by −4.18% when squeezed and by +4.22% when stretched, so d ln m/d ln V is 2.10."]}, "run_times": {"this_property": ["r²SCAN relaxation in a fixed cell, 6 runs (10 atoms, 1,152 k-points, spin-polarised): from 21 s (3 steps) to 33 s (4 steps) on 16 vCPUs (AMD EPYC), summing to 2.8 min."]}}